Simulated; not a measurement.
{"formula": "Cr2O3", "space_group": "R-3c", "property": "the elastic constants, and the bulk, shear and Young's moduli, in a hybrid", "method": {"name": "small strains in a hybrid, starting from the crystal as relaxed in HSEsol", "program": "dft", "run_in": "HSEsol", "as_run": ["The DFT code strained the relaxed crystal in HSEsol. Its stresses aren't corrected for its coarse k-mesh, since r²SCAN may not hold this insulator's state."], "in_general": "The crystal is strained slightly along each independent direction, in the hybrid that relaxed it and its own magnetic order. Each cell's atoms are relaxed on a coarse k-mesh, and r²SCAN's change of stress on a fine one corrects for that, except in a magnetic or correlated insulator, or where a strain nearly closes r²SCAN's gap. The moduli are Hill's means at 0 K. The DFT code relaxes the crystal and each strained cell's atoms, and gives the stresses. Our own scripts combine them and fit the constants."}, "caution": "Some of these results are doubtful; see the notes after them.", "structure": {"cell": {"a": 4.905, "c": 13.489}, "sites": [["Cr", "12c", 0, 0, 0.153], ["O", "18e", 0.3059, 0, 0.25]], "relaxed_in": "HSEsol", "starting_structure": "a measured one from the Crystallography Open Database"}, "values": {"bulk_modulus_in_GPa": 254, "shear_modulus_in_GPa": 129, "Young's_modulus_in_GPa": 330}, "notes_on_the_results": {"notes": ["The DFT code strained the relaxed crystal in HSEsol. Its stresses aren't corrected for its coarse k-mesh, since r²SCAN may not hold this insulator's state.", "Elastic constants in GPa (atoms relaxed under strains of about 1%, x along a and y in the plane of a and b): C₁₁ = 399, C₁₂ = 169, C₁₃ = 192, C₃₃ = 385, C₄₄ = 170, C₁₄ = −23.3.", "A polycrystal, by Hill's mean: bulk modulus 254 GPa, shear modulus 129 GPa, Young's modulus 330 GPa, Poisson's ratio 0.28."]}, "run_times": {"this_calculation": ["HSEsol relaxation in a fixed cell for the elastic constants, 5 runs (10 atoms, 4×4×4 k-mesh, spin-polarised): from 20 s (1 step) to 3.6 min (5 steps) on 16 vCPUs (AMD EPYC), summing to 12 min."]}}